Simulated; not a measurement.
{"formula": "Y12Ni6Sn", "space_group": "Im-3", "property": "electric field gradients and quadrupole couplings", "method": {"name": "r²SCAN", "program": "our DFT code", "known_error": "In our tests on 74 crystals, none a known magnet or with a U, 83 quadrupole couplings lay typically 10% from the measured ones, but small ones can be far off, and in four salts with nearly degenerate d orbitals Fe's Mössbauer splittings were mostly 1.6 to 3 times too large."}, "notes": ["The gradients are for atoms at rest. Vzz is the tensor's principal value of largest size. A coupling is the size of eQVzz/h, for the isotope's tabulated quadrupole moment Q (Stone, IAEA, INDC(NDS)-0833, 2021).", "Spin–orbit coupling is left out, which can move the gradients at and beside Sn. In our tests it moved some heavy elements' by next to nothing, and Bi's in Bi₂Se₃ by over half.", "The gradient at Ni is less sure than the known error says. In our repeats of gradients over 0.3 × 10²¹ V/m² that passed our other checks, our DFT code's and VASP's sizes differed by over a quarter at 17 of 48 sites of Ni and 12 of 44 of Ir, against 4% of all others.", "The gradients are those of the magnetic state, whose order, uneven filling of the orbitals or slight distortion can give a site a gradient or an asymmetry that the structure's symmetry forbids. Where it makes a site's atoms differ, the largest is given. An NQR line leaves out the hyperfine field of that order, which would split it."], "caution": "Some of these results are doubtful; see the notes after them.", "values": {"sites": {"Y": {"Vzz_1e21_V_per_m2": -3.97, "asymmetry": 0.18}, "Ni": {"Vzz_1e21_V_per_m2": -6.0, "asymmetry": 0.89, "Vzz_axis": "along ⟨100⟩", "isotope": "61Ni", "quadrupole_coupling_size_MHz": 23.5, "highest_NQR_line_MHz": 13.2}, "Sn": {"Vzz_1e21_V_per_m2": 0.0}}}, "structure": {"cell": {"a": 9.735}, "sites": [["Y", "24g", 0, 0.189, 0.3045], ["Ni", "12e", 0.1203, 0, 0.5], ["Sn", "2a", 0, 0, 0]], "relaxed_in": "r²SCAN", "starting_structure": "a calculated one from the Materials Cloud three-dimensional crystals database, as copied in the data set Massive Atomic Diversity"}, "ground_state": {"method": "r²SCAN", "program": "our DFT code", "energy_above_hull_meV_per_atom": 0, "magnetic_order": "ferromagnetic"}, "notes_on_the_results": {"notes": ["By Löwdin's projections, Ni's d orbitals hold 8.89 electrons, and dxy + dx²−y² − (dxz + dyz)/2 − dz² is −0.02, with z along the axis of Vzz. These counts move charge from anions to cations, so they compare only between sites with like neighbours, and to about 0.03 electron. A positive imbalance makes Vzz more positive, but uneven p orbitals, which aren't counted, often outweigh it.", "At Y, a coarser mesh of k-points may change the gradient by up to a quarter, or by 0.04 × 10²¹ V/m² where it is small.", "Where the asymmetry is near 1, Vzz's sign and axis say little.", "The remaining notes are on the crystal's structure and ground state.", "DFT often gives a metal weak moments that the real one lacks, so this one's may not be real."]}, "run_times": {"this_property": ["Our DFT code, r²SCAN single point with electric field gradients, 2 runs (19 atoms, spin-polarised): 37 s (6×6×6 k-mesh) and 61 s (8×8×8 k-mesh) on 16 vCPUs (AMD EPYC).", "Our DFT code, r²SCAN single point (19 atoms, 6×6×6 k-mesh, spin-polarised): 31 s on 16 vCPUs (AMD EPYC).", "Together these used 34 vCPU-minutes."]}}